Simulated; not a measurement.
{"formula": "LaYPdAg", "space_group": "Amm2", "property": "optical response and colour of a metal", "method": {"name": "r²SCAN", "program": "dft", "known_error": "In our tests on 21 metals, its reflectance near 633 nm missed the measured one by 4 percentage points in the median, but by 19 to 28 in copper, TiN and AuAl₂, and in an earlier test by 38 in VN."}, "notes": ["The spectrum is that of independent particles, without local fields or spin–orbit coupling. The free electrons' damping isn't calculated, but taken as 0.1 eV. The transitions between bands are smeared by 0.1 eV, and their lifetimes, which would smooth peaks and dips, are left out.", "A reflectance is a flat surface's at normal incidence, and the colour is that of its mirror reflection in daylight. They and ε are means over polarisations. The film is free-standing and has that mean ε, and the sunlight is AM1.5G. The sphere is far smaller than the wavelength, and a value for a range is a mean over photon energy.", "r²SCAN puts the filled d bands of Ag too high, so any transitions from them begin too low, in a true metal by some tenths of an eV. r²SCAN misplaces the f levels of La, so the transitions from or to them are unreliable.", "The lowest plasmon is taken as the first energy at which ε₁ rises through zero with an ε₂ under 2, or under 5 if that zero is sharp. The strongest peak of energy loss can lie far higher."], "structure": {"cell": {"a": 4.825, "b": 3.91, "c": 10.739}, "sites": [["La", "2a", 0, 0, 0], ["Y", "2b", 0.5, 0, 0.2768], ["Pd", "2a", 0, 0, 0.7251], ["Ag", "2b", 0.5, 0, 0.5634]], "relaxed_in": "r²SCAN", "starting_structure": "a calculated one from the Alexandria database"}, "values": {"unscreened_plasma_energy_of_free_electrons_eV": 3.82, "least_unscreened_plasma_energy_over_polarisations_eV": 3.16, "polarisation_of_plasmon_and_onset": "along a", "lowest_plasmon_eV": 6.85, "interband_onset_eV": null, "reflectance_percent": {"450 nm": 43, "550 nm": 48, "633 nm": 48, "650 nm": 48}, "permittivity_at_633_nm": {"ε1": -1.2, "ε2": 13}, "interband_ε2": {"0.5 eV": 71, "0.75 eV": 48, "1 eV": 31, "1.25 eV": 20, "1.5 eV": 13, "2 eV": 13, "3 eV": 8.0, "5 eV": 5.1}, "plasmonic_quality_−ε1/ε2_at_633_nm": 0.1, "colour_CIELAB": {"L*": 75, "a*": 0, "b*": 5, "C*": 5}, "sunlight_absorbed_by_an_opaque_piece_percent": 42, "daylight_through_a_10_nm_film_percent": 36, "width_of_hyperbolic_range_eV": 0.0, "absorption_of_a_small_sphere_in_water_um2_per_um3": {"400 to 700 nm": 24, "700 to 1350 nm": 7.9}, "mean_interband_ε2_from_800_to_2500_nm": 34}, "ground_state": {"method": "r²SCAN", "program": "dft", "energy_above_hull_meV_per_atom": 44, "magnetic_order": "none"}, "notes_on_the_results": {"notes": ["The free electrons' plasma energy is 3.82 eV (4.1 along a, 4.1 along b and 3.2 along c). The plasmon is given for light polarised along a, where the crystal conducts best. That polarisation's ε₁ first rises through zero at 2.24 eV, but with an ε₂ of 7.2 that is too damped to count as a plasmon. The lowest zero that is sharp, or has little loss, is the plasmon at 6.85 eV. By axis, the lowest plasmons are: 6.85 eV (a zero at 2.24 eV is too damped) along a, none under 8 eV (a zero at 1.95 eV is too damped) along b and none under 8 eV (a zero at 3.41 eV is too damped) along c.", "For light polarised along a, the ε₂ of the transitions between bands is already over 1 at 0.3 eV, the lowest energy that is looked at, so no onset is given. A clear window, in which it stays under 1 just above the plasmon, is looked for only where the plasmon lies under 5 eV.", "At 633 nm, by axis, ε is −1.6 + 7.9i along a, 0.04 + 14i along b and −2.1 + 17i along c. Depending on the polarisation, it reflects 43% along a, 48% along b and 53% along c, a contrast of 10 points.", "The absorption of a small sphere of it in water has no strong, clear peak between 0.5 and 5 eV, but rises to 97 μm² per μm³ by 5 eV. The sphere's plasmon needs ε₁ near −3.5 and a small ε₂.", "From 2.25 eV to 3.40 eV, ε₁ is negative for one polarisation and positive for another, and that is the widest of several such stretches. But to count as hyperbolic it has to be larger in size than ε₂ in both, and no such range is 0.05 eV wide. Within that stretch it comes nearest at 2.84 eV, where ε is 2.1 + 6.4i along a, −2.2 + 6.8i along b and −2.5 + 11i along c."]}, "run_times": {"this_property": ["r²SCAN single point with independent-particle optics (4 atoms, 576 k-points, 82 bands, k·p interpolation between the k-points): 82 s on 4 vCPUs (AMD EPYC)."]}}